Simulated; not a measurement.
{"formula": "MnTeSe4", "space_group": "C2/m", "property": "band gap", "method": {"name": "HSE06, without phonons or spin–orbit coupling", "program": "dft", "known_error": "In our tests HSE06 left no gap in two magnets that are measured to have one of about 1 eV or more."}, "notes": ["The calculation keeps the crystal's symmetry, so it could miss a gap that needs orbitals or charges to order, or atoms to pair.", "The remaining notes are on the crystal's structure and ground state.", "Without a U, r²SCAN+rVV10 can turn an insulating sulfide or selenide with moments into a metal, as r²SCAN did GaV₄S₈ in our tests, though most such metals had no gap in HSE06 either.", "r²SCAN+rVV10 can give a metal moments that are too large, or that the real one lacks, and can choose the wrong order."], "caution": "The crystal's structure or ground state is in some doubt; see the notes after the results.", "structure": {"cell": {"a": 12.159, "b": 3.732, "c": 6.569, "beta": 100.35}, "sites": [["Mn", "2a", 0, 0, 0], ["Te", "2d", 0, 0.5, 0.5], ["Se", "4i", 0.1311, 0, 0.342], ["Se", "4i", 0.3789, 0, 0.1]], "relaxed_in": "r²SCAN+rVV10", "starting_structure": "a calculated one from the Open Quantum Materials Database"}, "values": {"band_gap_eV": 0.0}, "ground_state": {"method": "r²SCAN+rVV10", "program": "dft", "energy_above_hull_meV_per_atom": 52, "band_gap_eV": 0.0, "band_gap_with_spin_orbit_eV": 0.0, "magnetic_order": "ferromagnetic", "kind_of_order_is_decided_in_this_method": false}, "notes_on_the_results": {"notes": ["The valence and conduction bands overlap, by at least 0.54 eV.", "It isn't counted as a half-metal in HSE06: the minority spin has a gap of 0.87 eV, but the Fermi level lies at or beyond its lower edge.", "The remaining notes are on the crystal's structure and ground state.", "The crystal's relaxation began in space group P-1 with 6 atoms in the primitive cell, and ended within 0.03 Å of the higher symmetry of space group C2/m.", "The magnetic order is undecided, since the lowest states are too close to rank with confidence."]}, "run_times": {"this_property": ["HSE06 single point with band energies, 2 runs (6 atoms, 112 k-points, bands at 7 k-points, spin-polarised): 48 to 54 s each on 16 vCPUs (AMD EPYC).", "PBEsol+U single point, 2 runs (6 atoms, 16 k-points, spin-polarised): 6 s each on 4 vCPUs (AMD EPYC).", "PBEsol+U search for the lowest filling of the orbitals (6 atoms, 16 k-points, spin-polarised, light settings): 5 s on 4 vCPUs (AMD EPYC).", "Together these used 28 vCPU-minutes."]}}